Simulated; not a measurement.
{"material": "amorphous La₅₅Si₂₃Al₂₂ oxynitride with 39% N", "family": "amorphous high-κ oxides", "design": {"base": "La", "second": "Al", "second_percent": 22, "third": "Si", "third_percent": 23, "fourth": null, "fourth_percent": 0, "nitrogen": 39}, "nominal_atomic_percent": {"Al": 9.36, "La": 23.39, "N": 22.41, "O": 35.06, "Si": 9.78}, "method": "One cell of this glass, which learned potentials quenched from the melt and DFT then relaxed. One cell's values scatter about the glass's. Springs kept the hot anions from pairing. So fast a quench leaves more disorder than a real glass has, and the composition may really crystallise or unmix. VASP then calculated the cells in r²SCAN+rVV10 at one k-point, without spin. A cell counts as relaxed if no force is over 0.15 eV/Å. A learned potential proposes how the ions follow a strain or a field, and directions in which it slides are pinned. That can leave one cell's modulus a fifth too high. The moduli are Voigt's averages, an upper bound. Neighbours are counted within 1.32 times the cation's usual distance to its three nearest anions, and their means are over the cations. The mean bond length averages each kind of bond's median. The formation energy is from the elements' crystals and molecules, whose runs had their own cutoff and k-meshes, with no correction. The electrons' responses are plain r²SCAN's. The spectrum is of independent electrons on a finer mesh, with the empty bands raised by HSE06's shift. Tauc's line is fitted where α is 30,000 to 200,000 per cm, and no gap is given where it ends well below the cells' lowest transitions. The index is at 633 nm, from ε∞ in a finite field, with that spectrum's dispersion.", "check_against_measurements": {"summary": "Against measurements on dense films and bulk glasses of oxides and oxynitrides, this method's mean error, and its root-mean-square error in a change, were: density 1% low and 5% (45 cases); Young's modulus 18% low and 21% (29 cases); index 1% high and 3% (34 cases); dielectric constant κ 3% low and 37% (76 cases); Tauc gap 13% low and 23% (31 cases, and 1 with no value). Over amorphous materials of all sorts, they were 1% high and 2% for 50 bond lengths, and 1% high and 13% for 53 coordination numbers. No formation energy or thermal conductivity was compared.", "properties": {"density": {"bar": "met", "least_change_taken_as_resolved": "12%"}, "Young's modulus": {"bar": "missed, with an error in a change of 21% (23% among films), against a bar of 11% and 64% for predicting no change", "least_change_taken_as_resolved": "26%"}, "refractive index": {"bar": "missed, with an error in a change of 4.1% among films, against a bar of 3.5% and 19% for predicting no change", "least_change_taken_as_resolved": "7%"}, "dielectric constant κ": {"bar": "missed, with an error in a change of 37% (45% among films), against a bar of 15% and 90% for predicting no change", "least_change_taken_as_resolved": "57%"}, "Tauc gap": {"bar": "missed, with an error in a change of 23%, against a bar of 9% and 39% for predicting no change", "least_change_taken_as_resolved": "26%"}, "mean bond length": {"bar": "missed, with an error in a change of 2.7% among films, against a bar of 2% and 22% for predicting no change", "least_change_taken_as_resolved": "4%"}, "mean coordination number": {"bar": "missed, with an error in a change of 13% (15% among films), against a bar of 10% and 69% for predicting no change", "least_change_taken_as_resolved": "17%"}}}, "known_limit": "In the comparison with measurements, five of nine films with much La or Zr had a calculated κ of 1.6 to 1.8 times the measured one, though two of LaLuO₃ had a third too little. So a rise in κ that comes from adding either may not be real.", "atoms_in_the_cell": {"Al": 9, "La": 24, "N": 23, "O": 35, "Si": 10}, "density_g_per_cm3": 5.26, "youngs_modulus_gpa": 103.029, "mean_coordination": 5.558, "mean_bond_length_angstrom": 2.285, "formation_energy_ev_per_atom": -2.667, "bulk_modulus_gpa": 87.38, "shear_modulus_gpa": 39.52, "failures": [], "structure_from_the_learned_potential": {"cubic_cell_side_angstrom": 11.51, "positions_angstrom": {"Al": [[10.864, 10.004, 8.42], [3.265, 4.778, 6.988], [9.852, 5.8, 2.188], [3.171, 1.442, 6.777], [7.894, 10.071, 6.793], [3.439, 7.49, 5.132], [11.429, 5.199, 10.949], [10.499, 11.252, 2.98], [6.621, 1.46, 6.602]], "La": [[10.364, 3.89, 8.285], [1.28, 6.999, 8.145], [5.016, 10.337, 5.683], [9.022, 3.38, 4.305], [4.42, 1.516, 1.167], [7.783, 5.276, 10.788], [6.591, 6.773, 4.277], [8.972, 0.934, 9.692], [1.293, 1.419, 9.734], [1.382, 3.389, 1.589], [5.157, 10.764, 9.368], [5.507, 7.078, 8.031], [4.641, 9.031, 2.015], [2.128, 11.183, 3.486], [0.511, 5.659, 4.797], [7.804, 8.801, 0.598], [0.947, 8.085, 0.973], [10.797, 0.609, 6.06], [5.158, 3.028, 9.378], [7.361, 11.509, 3.42], [9.257, 6.965, 6.966], [4.8, 3.34, 4.57], [4.559, 5.26, 0.953], [9.672, 8.365, 3.749]], "N": [[8.553, 3.128, 1.858], [2.533, 6.283, 6.157], [9.47, 5.688, 4.06], [10.212, 5.968, 9.838], [0.702, 9.955, 7.143], [11.337, 10.63, 1.229], [11.188, 10.911, 9.93], [11.391, 10.219, 4.322], [1.657, 1.054, 5.495], [6.058, 3.563, 0.459], [5.077, 4.556, 7.178], [10.664, 4.568, 1.01], [7.187, 6.079, 6.531], [1.661, 5.997, 11.17], [10.863, 1.82, 0.365], [0.728, 3.831, 9.888], [7.237, 3.129, 5.982], [7.193, 11.419, 5.753], [10.327, 8.521, 11.324], [3.495, 11.084, 7.359], [2.03, 1.101, 0.703], [2.691, 3.331, 6.071], [2.421, 9.167, 5.426]], "O": [[4.126, 7.022, 3.492], [2.446, 9.302, 2.09], [10.534, 8.278, 8.637], [9.507, 0.905, 4.015], [8.859, 10.771, 11.285], [6.478, 9.492, 7.752], [9.053, 10.227, 2.562], [6.651, 1.17, 8.373], [4.631, 11.056, 3.232], [6.398, 4.624, 2.968], [11.293, 6.943, 2.536], [11.234, 3.028, 5.802], [6.252, 2.067, 2.82], [10.712, 1.646, 8.301], [5.636, 9.586, 11.475], [5.59, 6.09, 10.508], [1.183, 3.552, 3.846], [3.656, 3.462, 2.334], [11.337, 7.872, 5.566], [2.997, 8.622, 8.213], [9.358, 10.626, 7.663], [4.978, 1.045, 10.615], [11.195, 5.615, 6.996], [9.073, 3.206, 10.62], [3.194, 2.036, 8.484], [7.485, 4.264, 8.521], [4.868, 1.46, 5.99], [5.024, 7.937, 5.834], [2.843, 5.211, 8.725], [0.312, 1.061, 2.754], [6.787, 8.756, 3.011], [8.488, 6.66, 1.405], [3.313, 3.789, 10.964], [8.179, 7.66, 9.832], [8.409, 8.721, 5.717]], "Si": [[1.325, 2.725, 5.286], [6.876, 3.359, 1.925], [2.454, 9.795, 7.18], [0.656, 9.283, 5.503], [10.461, 10.244, 11.307], [9.77, 3.094, 0.64], [9.821, 7.597, 10.0], [2.193, 4.684, 10.153], [0.409, 0.725, 1.102], [6.791, 4.471, 7.003]]}}, "structure_relaxed_by_dft": {"cubic_cell_side_angstrom": 11.438, "positions_angstrom": {"Al": [[10.753, 9.877, 8.424], [3.17, 4.474, 7.031], [9.894, 5.764, 2.268], [3.13, 1.404, 6.682], [7.861, 9.942, 6.776], [3.255, 7.579, 4.951], [11.359, 5.169, 10.916], [10.488, 11.228, 2.986], [6.645, 1.407, 6.641]], "La": [[10.481, 3.795, 8.25], [1.309, 7.02, 8.072], [4.974, 10.331, 5.661], [9.187, 3.31, 4.296], [4.351, 1.096, 0.991], [7.817, 5.224, 10.833], [6.988, 6.543, 3.805], [9.091, 0.858, 9.761], [1.566, 1.294, 9.612], [1.307, 3.26, 1.529], [5.145, 10.583, 9.348], [5.141, 6.951, 7.261], [4.703, 8.815, 2.146], [2.159, 11.126, 3.409], [0.93, 5.716, 4.661], [7.711, 8.736, 0.677], [1.188, 7.981, 1.129], [10.689, 0.56, 6.119], [5.136, 2.974, 9.258], [7.316, 11.409, 3.369], [9.251, 6.678, 6.727], [4.674, 3.24, 4.454], [4.347, 5.119, 1.142], [9.74, 8.401, 3.717]], "N": [[8.431, 3.073, 1.846], [2.869, 6.416, 6.324], [9.369, 5.699, 4.123], [10.133, 5.835, 9.746], [0.677, 9.905, 7.167], [11.331, 10.458, 1.277], [11.279, 10.718, 9.927], [11.389, 10.198, 4.331], [1.762, 1.196, 5.384], [6.005, 3.542, 0.286], [5.017, 4.374, 7.025], [10.529, 4.517, 1.014], [7.077, 5.944, 6.194], [1.678, 5.934, 11.181], [10.655, 1.69, 0.365], [0.774, 3.745, 9.936], [7.425, 3.026, 6.133], [7.179, 11.315, 5.744], [10.449, 8.276, 11.279], [3.327, 11.231, 7.561], [1.956, 1.081, 0.587], [2.462, 3.834, 5.453], [2.466, 9.279, 5.475]], "O": [[2.846, 7.034, 3.309], [2.684, 9.599, 1.706], [10.322, 8.162, 8.527], [9.511, 0.912, 4.051], [8.928, 10.515, 11.174], [6.346, 9.315, 7.564], [9.068, 10.234, 2.535], [6.537, 1.072, 8.429], [4.628, 10.97, 3.397], [6.196, 4.464, 2.867], [11.294, 6.862, 2.599], [11.125, 2.883, 5.928], [6.099, 1.916, 2.596], [10.799, 1.535, 8.328], [5.633, 10.265, 0.299], [5.627, 6.977, 0.894], [0.54, 3.491, 3.719], [3.484, 3.17, 2.4], [0.011, 7.806, 5.551], [3.101, 8.707, 8.222], [9.251, 10.593, 7.737], [4.191, 1.011, 10.161], [11.376, 5.523, 6.948], [8.994, 3.184, 10.537], [2.95, 2.668, 7.929], [7.211, 4.517, 8.561], [4.85, 1.462, 6.017], [4.986, 7.944, 5.029], [2.857, 5.25, 8.713], [0.348, 1.05, 2.665], [6.944, 8.83, 3.025], [8.496, 6.661, 1.646], [3.367, 3.773, 10.839], [8.112, 7.533, 10.018], [8.582, 8.649, 5.773]], "Si": [[1.187, 2.783, 5.113], [6.752, 3.226, 1.792], [2.429, 9.866, 7.249], [0.71, 9.278, 5.524], [10.532, 9.987, 11.268], [9.657, 3.032, 0.648], [9.772, 7.466, 9.954], [2.201, 4.661, 10.117], [0.373, 0.629, 1.01], [6.735, 4.416, 6.917]]}}, "run_times": ["melt and quench on the learned potential PET-MAD-S 1.6 (with VASP's single points, to correct its pressure), 6 runs (99 to 101 atoms): 7,954 to 8,485 s each on 4 vCPUs (AMD EPYC).", "r²SCAN+rVV10 relaxation in VASP, 6 runs (99 to 101 atoms): 337 to 3,162 s each on 16 vCPUs (AMD EPYC, Intel Xeon).", "r²SCAN response to a field in VASP, 4 runs (99 to 101 atoms): 1,727 to 2,724 s each on 16 vCPUs (AMD EPYC).", "r²SCAN response to a field in VASP (again, by damped steps, as the Born charges had missed their sum rule) (99 atoms): 2,980 s on 16 vCPUs (Intel Xeon).", "r²SCAN+rVV10 force constants in VASP, 4 runs (99 to 101 atoms): 584 to 1,637 s each on 16 vCPUs (AMD EPYC, Intel Xeon).", "r²SCAN+rVV10 elastic constants in VASP, 6 runs (99 to 101 atoms): 845 to 2,146 s each on 16 vCPUs (AMD EPYC, Intel Xeon).", "HSE06 levels in VASP, 4 runs (99 to 101 atoms): 237 to 559 s each on 16 vCPUs (AMD EPYC, Intel Xeon).", "r²SCAN optical spectrum in VASP, 4 runs (99 to 101 atoms): 759 to 1,012 s each on 16 vCPUs (AMD EPYC, Intel Xeon)."]}